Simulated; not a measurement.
{"fragment": "Mo(NH3)P(PF3)3", "formula": "MoP4H3NF9", "face": "β-Mo₂N(001)", "about": "Part of a network of reactions for the thermal atomic layer deposition of Mo2N on itself. The slab was cut from the crystal at rev-vdW-DF2's lattice (a = 4.244, c = 7.987 Å), and is 10.3 Å thick, with its lowest 67% of atoms held and Mo and N outermost. In rev-vdW-DF2 it had the lowest surface energy of 12 endings with the film's own formula, of 8 low-index faces that aren't polar, each in its smallest cell. In rev-vdW-DF2's tests of this slab with Cl, CO and an adatom, a finer k-mesh than the energies' moved an energy of adsorption by up to 0.03 eV (1.3%), a wider cell (where the site was the same) by 0.01 eV (0.4%), and more held layers by 0.01 eV (0.6%), where the percentages are of those energies' mean size. In rev-vdW-DF2 3.5% of the bulk crystal's phonon modes are imaginary, down to 125i cm⁻¹, so it may distort, though this slab didn't. By that functional's static energies this ending would take up more N wherever the film is stable, so a lone fragment here binds to a face that would probably be partly covered. Vibrations are taken on a rigid slab, so by the reduced mass the stretch of a bond to one of its N, other than H's, can be a quarter or more too low. The film is taken to be this form of the crystal, though it may grow in another, or be amorphous.", "method": "Plane-wave PAW DFT. rev-vdW-DF2 made the structures and vibrations, from starts that learned potentials proposed, and r²SCAN+rVV10, optB88-vdW and RPBE are single points on those structures. optB88-vdW is close kin to rev-vdW-DF2, so their agreement shows little, and RPBE has no dispersion, so it binds large fragments too weakly. A star marks what is adsorbed. Each fragment is alone in its cell on a clean face, where a film that grows is crowded and rough. Energies are electronic, with no zero-point energy unless they say so. The slab is Mo108N54, with its lowest 108 atoms held, in a cell of 1.62 nm² by 30 Å, with a dipole correction. Its k-mesh is 2×2 shifted for structures and 2×2 shifted for energies, which are extrapolated from a Gaussian smearing of 0.2 eV. Each energy had a search for lower electronic states. rev-vdW-DF2's also tested for a magnet, and the other methods have spin only where it found one. Free molecules and solids were relaxed in rev-vdW-DF2 too, in cells and meshes of their own, and each method has one cutoff for them and the slab. Atoms count as bonded within 1.22 times the sum of their covalent radii plus 0.1 Å, and hollows of different stacking aren't told apart. Wavenumbers are with the slab held still, so by the reduced mass the stretch of a bond to one of its atoms is too low, by up to about half where that atom is much the lighter.", "search": "The learned potential PET-MAD relaxed 112 starts, which were made by docking it at random sites. It then tried 96 changes to the lowest. Another learned potential relaxed 144 more starts. DFT relaxed 5 of the proposed structures.", "known_errors": ["Against 9 binding energies of H, O and small molecules on Ru, Rh and Ir, derived from measurements, the mean absolute error was 0.33 eV (29% of the mean size) in rev-vdW-DF2, 0.49 (43%) in r²SCAN+rVV10, 0.33 (29%) in optB88-vdW and 0.29 (25%) in RPBE. In rev-vdW-DF2, all of them were too strong. RPBE's error is mostly that of NH₃ and two alkanes, which it binds too weakly or not at all. In rev-vdW-DF2, 7 differences between them of over 0.2 eV (0.61 on average) were 25% off, and 100% had the right sign. So rev-vdW-DF2 missed our pass mark (0.2 eV and 25%, with differences under 50% off and 85% right in sign). Trends between faces are barely tested. No measured case had a halogen, a precursor or a large ligand, or was on Mo or a compound.", "In all 26 whole reactions that were checked against tabulated enthalpies (of metal halides, carbonyls and RuO₄), all four methods put the way from the gaseous precursor to the film too far uphill, by a mean 1.6 to 1.9 eV a molecule (47% to 57% of the mean size). Their spread doesn't show this error, and how it's shared among the steps is unknown.", "A random 75 early fragments were searched again, about three times as hard and from another seed. In rev-vdW-DF2 that found a state over 0.1 eV lower (3% of a mean formation energy) in 6 of them, by at most 0.8 eV. The larger ones among them had had about 50 to 65 starts on PET-MAD, where later ones have 112."], "first_starts_that_became_something_else_on_PET-MAD": {"Mo(NH3)(PF2)P(PF3)2* + F*": 18, "Mo(NH3)(PF2)2P(PF3)* + 2 F*": 8, "Mo(NH3)P2(PF3)2* + 3 F*": 4, "Mo(NH3)(PF)P(PF3)2* + 2 F*": 4, "others": 57}, "formation_energy_eV": {"reaction": "Mo(solid) + 9 HF(g) + 4 PH3(g) + NH3(g) → Mo(NH3)P(PF3)3* + 10.5 H2(g)", "rev-vdW-DF2": -10.06, "r²SCAN+rVV10": -11.23, "optB88-vdW": -10.58, "RPBE": -6.02, "range": "5.21 eV, 55% of their mean size (1.17 eV without RPBE)", "signs": "agree"}, "in_rev-vdW-DF2": {"bonded": "Mo to 3 Mo and 1 N; F to 1 Mo (×2); P to 4 Mo", "bonds_to_the_slab_Å": {"Mo1–N(s)": [2.27], "Mo1–Mo(s)": [2.89, 3.15, 3.44], "F6–Mo(s)": [2.43], "F9–Mo(s)": [2.29], "P18–Mo(s)": [2.51, 2.51, 2.53, 2.68]}, "own_bonds_Å": {"Mo1–P3": 2.33, "F2–P3": 1.58, "P3–F4": 1.58, "P3–F5": 1.59, "Mo1–P7": 2.26, "F6–P7": 1.67, "P7–F8": 1.6, "P7–F9": 1.7, "Mo1–P11": 2.31, "F10–P11": 1.61, "P11–F12": 1.59, "P11–F13": 1.59, "Mo1–N14": 2.38, "Mo1–P18": 2.71}, "bader_charge_e": -1.01, "bader_charges_e": {"Mo1": 0.83, "F2": -0.8, "P3": 2.24, "F4": -0.79, "F5": -0.8, "F6": -0.81, "P7": 1.8, "F8": -0.79, "F9": -0.79, "F10": -0.82, "P11": 2.1, "F12": -0.81, "F13": -0.79, "N14": -1.07, "P18": -0.82}, "work_function_eV": {"clean": 4.16, "with_it": 4.5}, "d_band_centre_of_the_bonded_atoms_when_clean_eV": -0.32, "largest_move_of_a_slab_atom_Å": 0.13, "wavenumbers_cm-1": "24 32 39 43 55 67 71 92 107 113 129 149 156 169 183 196 201 207 215 220 225 236 260 273 278 288 292 317 332 345 356 363 378 400 477 485 498 536 590 609 622 728 759 769 785 790 821 846 1220 1566 1579 3110 3330 3396", "poses_and_their_eV_above_it_on_the_structures_mesh": [["Mo to 3 Mo and 1 N; F to 1 Mo (×2); P to 4 Mo", 0.0], ["Mo to 3 Mo and 1 N; F to 1 Mo; P to 4 Mo", 0.19]], "structure_Å": "Mo1 0.00 0.00 2.16; F2 0.88 -2.51 4.29; P3 0.70 -0.95 4.17; F4 -0.05 -0.74 5.54; F5 2.16 -0.54 4.68; F6 -3.32 -1.28 1.98; P7 -1.71 -1.45 2.40; F8 -2.14 -1.83 3.90; F9 -1.77 -3.10 1.98; F10 -1.10 3.12 2.94; P11 -1.43 1.55 3.09; F12 -3.00 1.64 2.84; F13 -1.55 1.60 4.68; N14 1.66 1.60 2.74; H15 1.86 2.29 1.99; H16 1.42 2.13 3.58; H17 2.55 1.12 2.93; P18 2.15 -1.40 1.26; Mo(s) 0.22 -1.43 -0.34; N(s) 0.18 0.76 0.02; Mo(s) -1.94 0.70 -0.23; Mo(s) 2.40 0.60 -0.23; Mo(s) -4.05 -1.41 -0.33; Mo(s) -1.96 -3.54 -0.26; Mo(s) 4.34 -1.42 -0.27; Mo(s) 2.34 -3.44 -0.22"}, "doubts": ["Some of these results are doubtful; see the notes after them."], "notes_on_the_results": {"doubts": ["In DFT 1 of its 5 starts didn't stay whole, and the lowest of those became Mo(NH3)(PF2)(PF)P(PF3)* + 3 F*, so this minimum may be a high and short-lived one, whose energy is no guide to how strongly the face binds it."]}, "run_times": ["a search for a fragment's poses with the learned potential PET-MAD (180 atoms): 2,866 s on 16 vCPUs (Intel Xeon).", "relaxations with a learned potential, and not DFT (180 atoms): 54 s on one shared H100.", "rev-vdW-DF2 relaxation of a slab, 6 runs (162 to 180 atoms): 446 to 2,480 s each on 16 vCPUs (AMD EPYC, Intel Xeon).", "rev-vdW-DF2 single point on a slab, with a search for lower electronic states, 3 runs (162 to 180 atoms): 199 to 783 s each on 16 vCPUs (AMD EPYC, Intel Xeon).", "r²SCAN+rVV10 single point on a slab, with a search for lower electronic states, 2 runs (162 to 180 atoms): 519 to 1,772 s each on 16 vCPUs (Intel Xeon).", "optB88-vdW single point on a slab, with a search for lower electronic states, 2 runs (162 to 180 atoms): 121 to 132 s each on 16 vCPUs (AMD EPYC, Intel Xeon).", "RPBE single point on a slab, with a search for lower electronic states, 2 runs (162 to 180 atoms): 101 to 156 s each on 16 vCPUs (Intel Xeon).", "rev-vdW-DF2 force constants of an adsorbate by finite differences in the DFT code, 3 runs (180 atoms): 1,675 to 7,292 s each on 16 vCPUs (AMD EPYC, Intel Xeon)."]}